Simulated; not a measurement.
{"formula": "Ni12ZnSi3", "space_group": "P4/mmm", "property": "electric field gradients and quadrupole couplings", "method": {"name": "r²SCAN", "program": "our DFT code", "known_error": "In our tests on 74 crystals, none a known magnet or with a U, 83 quadrupole couplings lay typically 10% from the measured ones, but small ones can be far off, and in four salts with nearly degenerate d orbitals Fe's Mössbauer splittings were mostly 1.6 to 3 times too large."}, "notes": ["The gradients are for atoms at rest. Vzz is the tensor's principal value of largest size. A coupling is the size of eQVzz/h, for the isotope's tabulated quadrupole moment Q (Stone, IAEA, INDC(NDS)-0833, 2021). A site's number counts its element's sites in the structure's order.", "The gradients are those of the magnetic state, whose order, uneven filling of the orbitals or slight distortion can give a site a gradient or an asymmetry that the structure's symmetry forbids. Where it makes a site's atoms differ, the largest is given. An NQR line leaves out the hyperfine field of that order, which would split it.", "The remaining notes are on the crystal's structure and ground state.", "r²SCAN can give a metal moments that are too large, or that the real one lacks, and can choose the wrong order."], "caution": "Some of these results are doubtful; see the notes after them.", "values": {"sites": {"Ni1": {"Vzz_1e21_V_per_m2": 0.64, "asymmetry": 0.0, "isotope": "61Ni", "quadrupole_coupling_size_MHz": 2.51, "highest_NQR_line_MHz": 1.26}, "Ni2": {"Vzz_1e21_V_per_m2": -4.9, "asymmetry": 0.0, "isotope": "61Ni", "quadrupole_coupling_size_MHz": 19.2, "highest_NQR_line_MHz": 9.6}, "Ni3": {"Vzz_1e21_V_per_m2": -4.21, "asymmetry": 0.0, "isotope": "61Ni", "quadrupole_coupling_size_MHz": 16.5, "highest_NQR_line_MHz": 8.25}, "Ni4": {"Vzz_1e21_V_per_m2": -2.01, "asymmetry": 0.14, "isotope": "61Ni", "quadrupole_coupling_size_MHz": 7.88, "highest_NQR_line_MHz": 3.95}, "Ni5": {"Vzz_1e21_V_per_m2": -4.53, "asymmetry": 0.07, "isotope": "61Ni", "quadrupole_coupling_size_MHz": 17.7, "highest_NQR_line_MHz": 8.87}, "Zn": {"Vzz_1e21_V_per_m2": 0.5, "asymmetry": 0.0, "Vzz_axis": "along c", "isotope": "67Zn", "quadrupole_coupling_size_MHz": 1.47, "highest_NQR_line_MHz": 0.44}, "Si1": {"Vzz_1e21_V_per_m2": 0.04, "asymmetry": 0.0}, "Si2": {"Vzz_1e21_V_per_m2": -0.19, "asymmetry": 0.0}}}, "structure": {"cell": {"a": 3.481, "c": 13.94}, "sites": [["Ni", "1a", 0, 0, 0], ["Ni", "1b", 0, 0, 0.5], ["Ni", "2g", 0, 0, 0.2539], ["Ni", "4i", 0, 0.5, 0.1302], ["Ni", "4i", 0, 0.5, 0.3762], ["Zn", "1c", 0.5, 0.5, 0], ["Si", "1d", 0.5, 0.5, 0.5], ["Si", "2h", 0.5, 0.5, 0.2498]], "relaxed_in": "r²SCAN", "starting_structure": "a calculated one from the Alexandria database"}, "ground_state": {"method": "r²SCAN", "program": "our DFT code", "energy_above_hull_meV_per_atom": 7, "magnetic_order": "ferromagnetic", "kind_of_order_is_decided_in_this_method": false}, "notes_on_the_results": {"notes": ["The gradient at Ni1, Ni2, Ni3, Ni4 and Ni5 is less sure than the known error says. In our repeats of gradients over 0.3 × 10²¹ V/m² that passed our other checks, our DFT code's and VASP's sizes differed by over a quarter at 17 of 48 sites of Ni and 12 of 44 of Ir, against 4% of all others.", "At Ni1, Ni2, Ni3, Ni4, Ni5, Si1 and Si2, a coarser mesh of k-points may change the gradient by up to a quarter, or by 0.04 × 10²¹ V/m² where it is small.", "The remaining notes are on the crystal's structure and ground state.", "The magnetic order is undecided, since the lowest states are too close to rank with confidence."]}, "run_times": {"this_property": ["Our DFT code, r²SCAN single point with electric field gradients, 2 runs (16 atoms, spin-polarised): 39 s (512 k-points) and 97 s (1,176 k-points) on 16 vCPUs (AMD EPYC)."]}}